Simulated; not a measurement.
{"formula": "MgCoTeO6", "space_group": "P-31c", "property": "electronic permittivity and Born charges", "method": {"name": "HSE06 perturbation theory, with the ions held, on the structure from r²SCAN+U (U = 2.3 eV on Co), in its magnetic order and averaged over that order's domains", "program": "dft", "known_error": "In our tests of HSE06 on 15 magnetic insulators, beside four in which it gave no value or didn't finish, the electronic permittivity was typically 6% from the measured one, and no crystal's mean error was much over 10%, except in two compounds of Eu, whose values were 20 and 51% too high."}, "notes": ["The indices and the reflectance, at normal incidence, hold well below the gap and above the vibrations, and the polarisability is by Clausius and Mossotti's relation. A single permittivity is a mean over directions, and the single index and the reflectance follow from the mean electronic permittivity. The principal indices are listed lowest first, and the birefringence is their spread.", "Tensors have x along a and y in the plane of a and b, and a Born tensor is that of the atom at its site's listed position, with a row for each direction of the field.", "The structure's stability wasn't tested in HSE06.", "The values leave out spin–orbit coupling.", "The remaining notes are on the crystal's structure and ground state.", "In our tests on oxides, the gap in r²SCAN with a U missed measured ones by 0.5 eV on average, and was about as often too wide as too narrow.", "r²SCAN+U can choose the wrong magnetic order, or give one to a crystal that really has none."], "caution": "Some of these results are doubtful; see the notes after them.", "values": {"electronic_permittivity": 4.79, "refractive_index": 2.19, "principal_refractive_indices": [1.855, 2.337, 2.337], "birefringence": 0.482, "reflectance_below_the_gap": 0.139, "electronic_polarisability_Å3_per_formula_unit": 12.6, "electronic_permittivity_tensor": [[5.46, 0, 0], [0, 5.46, 0], [0, 0, 3.44]], "born_charges_e": [{"site": "Mg", "mean": 2.6, "tensor": [[2.4, 0.32, 0], [-0.32, 2.4, 0], [0, 0, 2.99]]}, {"site": "Co", "mean": 3.37, "tensor": [[4.1, 0, 0], [0, 4.1, 0], [0, 0, 1.91]]}, {"site": "Te", "mean": 5.02, "tensor": [[6.29, 0, 0], [0, 6.29, 0], [0, 0, 2.5]]}, {"site": "O", "mean": -1.83, "tensor": [[-2.11, -0.62, -0.02], [-1.0, -2.16, -0.46], [0.04, -0.48, -1.23]]}]}, "structure": {"cell": {"a": 4.929, "c": 9.02}, "sites": [["Mg", "2b", 0, 0, 0], ["Co", "2c", "1/3", "2/3", 0.25], ["Te", "2d", "2/3", "1/3", 0.25], ["O", "12i", 0.0084, 0.3584, 0.1358]], "relaxed_in": "r²SCAN+U (U = 2.3 eV on Co)", "starting_structure": "a calculated one from the Alexandria database"}, "ground_state": {"method": "r²SCAN+U", "program": "dft", "energy_above_hull_meV_per_atom": 46, "magnetic_order": "antiferromagnetic"}, "notes_on_the_results": {"notes": ["Where the gap without exact exchange is narrow or closed, as it is here, HSE06's electronic permittivity can be far off."]}, "run_times": {"this_property": ["HSE06 single point (36 atoms, 24 k-points, spin-polarised): 19 min on 16 vCPUs (AMD EPYC).", "HSE06 DFPT permittivity and Born charges with their ground state (36 atoms, 24 k-points, further k-points of its own for the field's response, spin-polarised): 21 min on 32 vCPUs (AMD EPYC).", "Together these used 16 vCPU-hours."]}}